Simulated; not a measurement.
{"material": "amorphous SiO₂/largely crystalline HfO₂ with an oxide layer of 50% Ba and 50% Rb", "family": "dipole layers between amorphous silica and largely crystalline hafnia", "design": {"dopant": "Ba", "codopant": "Rb", "share": 50}, "added_cations_1e14_per_cm2": {"Ba": 3.63, "Rb": 3.63}, "method": "Learned potentials made this structure. NEP89 quenched the two films, and PET-MAD relaxed them, and then, with every mass set to 25 u, melted the middle of the stack at 5000 K, held it at 3200 K for 4.5 ps, cooled it to 1400 K in 9 ps and then to 100 K, and relaxed it. r²SCAN at 500 eV (PAW, Γ point, dipole correction) then relaxed it for up to 12 steps, towards 0.12 eV/Å. Atoms tagged 0 stayed where the potentials put them, and those tagged 2 moved as one body. The undoped stacks' and crystalline oxides' values were calculated beforehand in the DFT code, with the same PAW files. A threshold shift is the vacuum step of a blank, which is the same stack with a layer of HfO₂, less this stack's.", "check_against_measurements": "This method missed its check: for six elements, differences between mean shifts were 0.32 V off, where 0.25 was allowed and predicting no change gives 0.44. That supports a large change's direction, and not its size. The other quantities are unchecked. No measured shift was compared for Ba. No measured shift was compared for Rb.", "limits": "There is no silicon channel, gate metal or fixed charge, and the layer was put at the interface by hand. The potentials have no explicit long-range electrostatics. PET-MAD's energies favour large dipoles more than r²SCAN's do, so it probably exaggerates differences between layers. The slab's free faces can set its gap. The melt's height is fixed by an assumed volume for each oxide, which the added thickness mostly repeats.", "note": "This is one small glass. Its step scatters from glass to glass by 0.6 to 1.2 V, depending on the layer, so only the mean of many is a prediction. A state's shares are as the DFT code divides it among the atoms, and another division would give other shares.", "zero_of_the_shifts": "The blank only adds HfO₂ to HfO₂, which should shift nothing, yet its vacuum step lies 0.26 ± 0.05 V from that of the stack with no layer, for an unknown cause. So the zero of these shifts is unsure by about that much, and those from the blank were mostly more negative than the measured ones.", "threshold_shift_of_all_cells_V": {"mean": -1.64, "standard_error": 0.106, "cells": 126, "mean_from_the_stack_with_no_layer": -1.378}, "r2SCAN": {"vacuum_step_hafnia_less_silica_eV": -0.16, "slab_gap_eV": 3.826, "highest_filled_state_shares": {"O": 0.93, "Si": 0.0, "Hf": 0.05, "Ba": 0.02, "Rb": 0.01}, "lowest_empty_state_shares": {"O": 0.66, "Si": 0.18, "Hf": 0.01, "Ba": 0.04, "Rb": 0.11}, "threshold_shift_V": -1.255, "largest_force_left_eV_per_angstrom": 0.085, "dopants": {"Ba": {"effective_coordination_number": 5.17, "oxygen_bond_angstrom": 2.674, "share_of_its_oxygens_on_Si": 0.22, "share_of_its_oxygens_on_Hf": 0.78}, "Rb": {"effective_coordination_number": 4.45, "oxygen_bond_angstrom": 2.894, "share_of_its_oxygens_on_Si": 0.61, "share_of_its_oxygens_on_Hf": 0.39}}, "Si_O_Si_bridges": 46, "oxygens_on_one_Si": 4, "O_O_bonds": 0}, "structure_from_the_learned_potentials": {"cell_angstrom": [10.5, 10.5, 29.0], "elements": "O O O O O Si Si O Si Si Si O Si Si O O O Si O Si Si O O Si Si Si O O O O O Si O O O O O O O O Si O O O Si O O O O O O O O Si O O O Si Si O Si Si Si O Si O Si O O O O O Hf O O O Hf O Hf O O O O O O O Hf O O O Hf Hf O O O O Hf O O O O O O Hf Hf O Hf O Hf O O Hf O O Hf Hf O O Hf O Hf O Hf O Hf O Hf O O Hf O Hf O O Hf O O O O O O O Hf Hf Ba O O Rb O O Rb O Ba O Rb Rb Ba Ba", "tags": "10101100000011110010110100110001001100111010000101011100101101001011011021122222121211221221222121211111111222211122211221121112221212122121121111111111111111", "positions_angstrom": [[0.512, 8.612, 11.35], [6.463, 9.793, 5.015], [8.398, 6.003, 12.01], [7.145, 3.904, 5.396], [5.838, 5.216, 12.283], [9.297, 0.811, 8.744], [5.062, 9.721, 5.853], [4.737, 3.018, 5.939], [2.286, 0.317, 5.933], [1.471, 7.931, 7.202], [6.609, 5.971, 8.288], [3.157, 4.156, 7.669], [2.132, 5.646, 11.528], [9.52, 4.812, 11.722], [1.13, 8.052, 8.789], [3.147, 4.648, 12.314], [5.326, 6.929, 7.914], [5.747, 4.28, 6.131], [2.561, 7.135, 11.972], [3.699, 2.698, 7.129], [0.774, 9.195, 9.855], [4.906, 3.406, 10.729], [3.79, 0.089, 5.297], [4.685, 4.022, 12.262], [8.681, 3.822, 5.964], [6.807, 9.943, 8.282], [9.947, 10.06, 9.542], [6.457, 7.653, 11.817], [4.597, 8.189, 5.743], [6.177, 4.528, 7.682], [0.676, 4.201, 8.308], [4.034, 2.325, 9.898], [8.748, 3.639, 7.584], [8.982, 10.395, 5.076], [0.58, 5.339, 11.916], [6.781, 5.871, 9.871], [1.889, 9.407, 6.644], [8.011, 6.479, 7.567], [9.785, 2.162, 9.502], [7.666, 0.771, 8.739], [2.15, 4.235, 8.931], [4.516, 2.015, 8.348], [3.994, 1.055, 10.892], [9.978, 0.842, 7.292], [9.97, 1.032, 5.676], [5.452, 10.163, 7.392], [8.366, 7.775, 5.253], [2.483, 2.886, 9.808], [2.732, 6.909, 6.949], [2.111, 10.128, 9.92], [0.962, 0.732, 5.068], [2.632, 9.746, 12.424], [1.091, 8.194, 13.949], [1.666, 8.39, 12.523], [9.45, 2.54, 5.317], [2.49, 1.681, 6.806], [6.648, 10.211, 11.985], [7.912, 9.303, 5.594], [6.095, 9.073, 11.073], [6.696, 8.992, 9.558], [9.066, 6.73, 6.308], [6.868, 6.142, 11.444], [4.341, 6.862, 6.604], [4.889, 5.607, 5.699], [3.339, 10.093, 10.99], [9.337, 5.275, 5.626], [9.738, 3.668, 8.86], [4.485, 9.01, 10.762], [0.046, 7.358, 6.638], [2.348, 5.49, 9.92], [9.316, 4.58, 10.109], [7.828, 9.237, 7.228], [9.522, 9.453, 22.445], [1.5, 3.727, 18.58], [1.479, 9.368, 20.15], [0.135, 0.703, 22.166], [6.854, 7.702, 23.536], [5.702, 2.453, 23.975], [4.263, 2.451, 22.456], [2.894, 9.444, 23.918], [8.963, 9.486, 20.222], [0.45, 5.953, 23.981], [6.316, 5.544, 16.721], [5.703, 5.956, 23.975], [9.328, 5.971, 20.334], [9.392, 2.497, 20.314], [6.854, 4.203, 23.541], [2.893, 5.948, 23.929], [4.066, 9.383, 20.264], [0.136, 4.201, 22.169], [9.519, 2.453, 22.448], [2.67, 7.696, 19.795], [2.857, 0.701, 21.97], [5.383, 4.201, 22.159], [2.894, 2.443, 23.934], [1.623, 5.942, 19.803], [9.521, 5.953, 22.444], [9.284, 7.684, 18.351], [0.45, 2.45, 23.985], [1.032, 0.928, 18.92], [3.601, 0.324, 18.028], [3.667, 2.4, 20.278], [1.271, 7.908, 18.201], [2.991, 4.309, 19.781], [0.144, 6.112, 18.353], [6.442, 7.949, 18.686], [10.473, 9.521, 18.664], [5.384, 7.699, 22.15], [4.265, 5.949, 22.455], [2.86, 7.689, 21.97], [8.141, 2.457, 23.913], [7.992, 7.548, 19.836], [4.192, 4.428, 18.199], [4.112, 6.025, 20.333], [1.602, 7.698, 23.555], [1.601, 4.198, 23.561], [8.11, 4.203, 21.956], [10.468, 2.468, 16.39], [5.387, 6.082, 18.329], [8.11, 0.707, 21.956], [6.851, 0.704, 23.539], [9.246, 4.307, 18.276], [2.791, 0.534, 19.828], [8.141, 9.454, 23.906], [10.465, 2.549, 18.409], [0.298, 5.723, 16.502], [7.842, 0.921, 19.803], [2.858, 4.191, 21.977], [0.451, 9.451, 23.982], [4.267, 9.449, 22.447], [6.881, 2.695, 19.5], [1.603, 0.699, 23.557], [10.477, 9.871, 16.685], [0.138, 7.704, 22.161], [8.079, 4.209, 19.895], [5.703, 9.453, 23.969], [8.142, 5.957, 23.908], [9.052, 0.853, 18.228], [8.112, 7.701, 21.954], [5.076, 9.345, 16.17], [6.823, 5.735, 19.744], [5.381, 0.703, 22.154], [9.304, 0.932, 15.945], [5.069, 9.362, 18.069], [2.273, 8.936, 16.03], [9.219, 3.612, 12.695], [3.901, 7.562, 18.108], [0.734, 1.716, 12.273], [9.398, 0.628, 14.06], [4.904, 3.07, 13.484], [5.45, 7.225, 14.595], [7.619, 2.021, 15.823], [5.495, 2.278, 17.292], [6.39, 0.192, 18.776], [2.315, 4.108, 15.751], [8.889, 8.625, 13.334], [8.622, 4.565, 15.719], [7.236, 1.835, 13.15]]}, "structure_after_r2SCAN": {"cell_angstrom": [10.5, 10.5, 29.0], "elements": "O O O O O Si Si O Si Si Si O Si Si O O O Si O Si Si O O Si Si Si O O O O O Si O O O O O O O O Si O O O Si O O O O O O O O Si O O O Si Si O Si Si Si O Si O Si O O O O O Hf O O O Hf O Hf O O O O O O O Hf O O O Hf Hf O O O O Hf O O O O O O Hf Hf O Hf O Hf O O Hf O O Hf Hf O O Hf O Hf O Hf O Hf O Hf O O Hf O Hf O O Hf O O O O O O O Hf Hf Ba O O Rb O O Rb O Ba O Rb Rb Ba Ba", "tags": "10101100000011110010110100110001001100111010000101011100101101001011011021122222121211221221222121211111111222211122211221121112221212122121121111111111111111", "positions_angstrom": [[0.479, 8.628, 11.325], [6.463, 9.793, 5.015], [8.415, 6.106, 11.959], [7.145, 3.904, 5.396], [5.886, 5.199, 12.28], [9.286, 0.825, 8.743], [5.062, 9.721, 5.853], [4.737, 3.018, 5.939], [2.286, 0.317, 5.933], [1.471, 7.931, 7.202], [6.609, 5.971, 8.288], [3.157, 4.156, 7.669], [2.152, 5.726, 11.462], [9.533, 4.908, 11.678], [1.124, 8.071, 8.782], [3.161, 4.735, 12.255], [5.326, 6.929, 7.914], [5.747, 4.28, 6.131], [2.572, 7.211, 11.911], [3.699, 2.698, 7.129], [0.745, 9.219, 9.842], [4.908, 3.433, 10.715], [3.79, 0.089, 5.297], [4.673, 4.062, 12.249], [8.681, 3.822, 5.964], [6.807, 9.943, 8.282], [9.905, 10.052, 9.511], [6.376, 7.659, 11.782], [4.597, 8.189, 5.743], [6.177, 4.528, 7.682], [0.676, 4.201, 8.308], [4.027, 2.35, 9.9], [8.748, 3.639, 7.584], [8.982, 10.395, 5.076], [0.597, 5.427, 11.83], [6.779, 5.868, 9.864], [1.889, 9.407, 6.644], [8.011, 6.479, 7.567], [9.771, 2.178, 9.498], [7.654, 0.786, 8.712], [2.151, 4.256, 8.925], [4.516, 2.015, 8.348], [3.972, 1.081, 10.883], [9.978, 0.842, 7.292], [9.97, 1.032, 5.676], [5.452, 10.163, 7.392], [8.366, 7.775, 5.253], [2.479, 2.92, 9.812], [2.732, 6.909, 6.949], [2.065, 10.176, 9.896], [0.962, 0.732, 5.068], [2.598, 9.79, 12.396], [1.078, 8.198, 13.912], [1.636, 8.424, 12.487], [9.45, 2.54, 5.317], [2.49, 1.681, 6.806], [6.553, 10.228, 11.962], [7.912, 9.303, 5.594], [6.037, 9.084, 11.046], [6.688, 8.993, 9.548], [9.066, 6.73, 6.308], [6.867, 6.172, 11.435], [4.341, 6.862, 6.604], [4.889, 5.607, 5.699], [3.302, 10.125, 10.958], [9.337, 5.275, 5.626], [9.736, 3.682, 8.861], [4.434, 9.037, 10.684], [0.046, 7.358, 6.638], [2.373, 5.546, 9.857], [9.308, 4.63, 10.074], [7.828, 9.237, 7.228], [9.414, 9.82, 22.18], [1.372, 4.128, 18.342], [1.392, 9.732, 19.902], [0.027, 1.07, 21.9], [6.746, 8.07, 23.271], [5.594, 2.82, 23.71], [4.155, 2.818, 22.191], [2.786, 9.812, 23.653], [8.87, 9.85, 19.959], [0.342, 6.32, 23.716], [6.228, 5.925, 16.454], [5.595, 6.323, 23.71], [9.236, 6.326, 20.06], [9.298, 2.859, 20.039], [6.746, 4.571, 23.276], [2.785, 6.315, 23.664], [3.978, 9.75, 19.993], [0.028, 4.568, 21.904], [9.411, 2.82, 22.183], [2.593, 8.057, 19.535], [2.749, 1.068, 21.705], [5.275, 4.568, 21.894], [2.786, 2.811, 23.669], [1.541, 6.31, 19.558], [9.413, 6.32, 22.179], [9.193, 8.04, 18.09], [0.342, 2.818, 23.72], [0.946, 1.308, 18.689], [3.496, 0.663, 17.758], [3.57, 2.766, 20.0], [1.188, 8.256, 17.961], [2.902, 4.676, 19.519], [0.052, 6.452, 18.116], [6.348, 8.313, 18.448], [10.403, 9.866, 18.442], [5.276, 8.066, 21.885], [4.157, 6.316, 22.19], [2.752, 8.056, 21.704], [8.033, 2.824, 23.648], [7.907, 7.906, 19.574], [4.083, 4.801, 17.919], [4.026, 6.394, 20.053], [1.494, 8.066, 23.29], [1.493, 4.565, 23.296], [8.002, 4.57, 21.691], [10.412, 2.785, 16.123], [5.294, 6.45, 18.065], [8.002, 1.074, 21.691], [6.743, 1.071, 23.274], [9.141, 4.653, 18.002], [2.703, 0.903, 19.568], [8.033, 9.821, 23.641], [10.373, 2.909, 18.157], [0.192, 6.067, 16.264], [7.755, 1.285, 19.541], [2.75, 4.558, 21.712], [0.343, 9.818, 23.717], [4.159, 9.816, 22.182], [6.799, 3.056, 19.202], [1.495, 1.066, 23.292], [10.44, 10.212, 16.462], [0.03, 8.071, 21.896], [7.98, 4.567, 19.632], [5.595, 9.82, 23.704], [8.034, 6.324, 23.643], [8.962, 1.205, 17.957], [8.004, 8.068, 21.688], [5.052, 9.745, 15.917], [6.736, 6.088, 19.455], [5.273, 1.07, 21.889], [9.235, 1.244, 15.748], [5.008, 9.731, 17.816], [2.248, 9.349, 15.85], [9.244, 3.729, 12.671], [3.815, 7.933, 17.812], [0.815, 1.871, 12.408], [9.333, 0.771, 13.886], [4.822, 3.1, 13.469], [5.204, 7.542, 14.423], [7.562, 2.336, 15.563], [5.394, 2.635, 16.991], [6.311, 0.568, 18.501], [2.216, 4.485, 15.578], [8.872, 8.66, 13.577], [8.548, 4.862, 15.45], [7.202, 1.929, 12.983]]}, "run_times": ["melt and quench of 2 cells with the learned potential PET-MAD, 64 runs (158 atoms): 2,030 to 7,822 s each on 4 vCPUs (AMD EPYC, Intel Xeon).", "r²SCAN relaxation, 126 runs (158 atoms): 132 to 1,208 s each on 16 vCPUs (AMD EPYC, Intel Xeon).", "HSE06 single point, 4 runs (158 atoms): 403 to 913 s each on 16 vCPUs (AMD EPYC, Intel Xeon)."]}